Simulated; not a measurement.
{"formula": "YSb5O12", "space_group": "R-3m", "property": "relaxed structure and formation energy", "method": {"name": "r²SCAN", "program": "our DFT code", "known_error": "On oxides and halides in our tests, it missed measured formation enthalpies by 0.07 eV per atom and volumes by 1% on average. Its competing phases and elements may have used any of our builds. Put on one zero, their energies agreed within 0.13 meV per atom in nine of ten, but about one magnetic run in fifty ended in another state."}, "notes": ["A learned potential took the relaxation's first steps, and DFT finished it. No distortion of lower symmetry was looked for, except any that an order of spins or orbitals brings, so the crystal may be unstable against one.", "The values with spin–orbit coupling rest on a further run, with no atom moved. All the others leave it out. In our tests on six compounds, our DFT code and VASP differed by 0.01 eV per atom on average in the coupling's effect on the formation energy.", "The hull is built from a list of measured and predicted phases of these elements, in the same method. Most of those were relaxed by a learned potential and then loosely by DFT, which in a few left the potential's cell as it was.", "In our tests the cohesive energies of 22 transition metals missed by 0.4 eV per atom on average, and a compound carries its elements' errors in proportion.", "A label such as Sb1 counts that element's sites, in the structure's order.", "The formation energy is relative to hcp Y (ferromagnetic in r²SCAN, unlike the real metal; the moments lower that metal by about 40 meV per Y atom), rhombohedral Sb and O₂ molecules.", "Our list of phases has no other structure of this formula, so none was compared.", "The gap in r²SCAN is typically 20 to 30% too narrow, by our tests."], "structure": {"cell": {"a": 7.274, "c": 15.963}, "sites": [["Y", "3a", 0, 0, 0], ["Sb", "6c", 0, 0, 0.3539], ["Sb", "9d", 0.5, 0, 0.5], ["O", "18h", 0.1236, 0.8764, 0.1305], ["O", "18h", 0.1323, 0.8677, 0.7131]], "relaxed_in": "r²SCAN", "before_relaxation": {"source": "a guess, made by putting other elements into another crystal's structure, and relaxing or resizing it with learned potentials", "space_group": "R-3m", "cell": {"a": 7.24, "c": 16.21}, "sites": [["Y", "3a", 0, 0, 0], ["Sb", "6c", 0, 0, 0.3524], ["Sb", "9d", 0.5, 0, 0.5], ["O", "18h", 0.1245, 0.8755, 0.1298], ["O", "18h", 0.133, 0.867, 0.7141]]}}, "values": {"formation_energy_eV_per_atom": -1.836, "energy_above_hull_meV_per_atom": 39, "cohesive_energy_eV_per_atom": 4.67, "band_gap_eV": 3.9, "gap_is_direct": false, "least_direct_gap_eV": 4.11, "density_g_per_cm3": 6.06, "volume_Å3_per_atom": 13.55, "magnetic_order": "none", "formation_energy_with_spin_orbit_eV_per_atom": -1.825, "band_gap_with_spin_orbit_eV": 3.89, "least_direct_gap_with_spin_orbit_eV": 4.1, "dimensions_of_bonding": 3, "is_polar": false, "nearest_neighbours_Å": {"Sb–O": 1.97, "Y–O": 2.6}, "neighbours": {"Y": "12 O (6 at 2.60 and 6 at 2.64 Å) [YO₁₂ icosahedron]", "Sb1": "3 O at 1.98 Å [SbO₃ trigonal pyramid]", "Sb2": "6 O at 1.97 Å [SbO₆ octahedron, angles 82 to 98°]", "O1": "2 Sb at 1.97 Å (134° apart) and 1 Y at 2.60 Å", "O2": "2 Sb at 1.97 and 1.98 Å (135° apart) and 1 Y at 2.64 Å"}, "shortest_distances_of_other_pairs_Å": {"Y–Sb": 3.39, "Sb–Sb": 3.64}, "lowest_mixture_of_other_formulas": [{"formula": "SbO2", "space_group": "C2/c", "share_of_atoms": 0.667, "formation_energy_eV_per_atom": -1.499, "structure_is_from": "the Materials Project"}, {"formula": "YSbO4", "space_group": "P-1", "share_of_atoms": 0.333, "formation_energy_eV_per_atom": -2.629, "structure_is_from": "the Materials Project"}], "energy_above_that_mixture_meV_per_atom": 39}, "notes_on_the_results": {"notes": ["Through its 12 O, Y shares faces with 6 Sb, and corners with 6 Sb. Through its 3 O, Sb1 shares corners with 3 Y and 3 Sb (Sb–O–Sb 135°). Through its 6 O, Sb2 shares faces with 2 Y, and corners with 6 Sb (Sb–O–Sb 134 to 135°).", "The relaxed crystal is itself among the listed phases, one built by analogy with a form of LaSb₅O₁₂.", "No moments survive from a start with parallel spins.", "The band gap is indirect, from the zone-boundary point k = (0, 0.5, 1) to the zone-boundary point k = (0.5, 0, 0.5). The least direct gap lies at a point near k = (0.36, 0.19, 0.24). Here k is in the reciprocal axes of the conventional cell."]}, "run_times": {"relaxation_and_ground_state": ["The learned potential PET-MAD, first guess at the structure, which DFT may not use (18 atoms): 9 s on 4 vCPUs (Intel Xeon).", "Our DFT code, r²SCAN single point, 3 runs (18 atoms): from 6 s (3×3×3 k-mesh) to 18 s (175 k-points) on 4 vCPUs (AMD EPYC), summing to 40 s.", "Our DFT code, r²SCAN relaxation (18 atoms, 50 k-points, 5 steps): 15 s on 4 vCPUs (AMD EPYC).", "Our DFT code, r²SCAN single point with band energies, 3 runs (18 atoms, 50 k-points): from 10 s (bands at 15 k-points) to 19 s (bands at 34 k-points) on 4 vCPUs (AMD EPYC), summing to 45 s.", "Our DFT code, r²SCAN+SOC single point with band energies (18 atoms, 3×3×3 k-mesh, bands at 10 k-points): 10 s on 16 vCPUs (AMD EPYC).", "Together these used 9.9 vCPU-minutes."]}}